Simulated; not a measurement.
{"material": "amorphous SiO₂/largely crystalline HfO₂ with an oxide layer of 50% Yb and 50% Zr, at 3.6×10¹⁴ cations/cm²", "family": "thinner and thicker dipole layers between amorphous silica and largely crystalline hafnia", "design": {"dopant": "Zr", "codopant": "Yb", "share": 50, "cations": 4}, "added_cations_1e14_per_cm2": {"Yb": 1.81, "Zr": 1.81}, "method": "Learned potentials made this structure. NEP89 quenched the two films, and PET-MAD relaxed them, and then, with every mass set to 25 u, melted the middle of the stack at 5000 K, held it at 3200 K for 4.5 ps, cooled it to 1400 K in 9 ps and then to 100 K, and relaxed it. r²SCAN in VASP at 420 eV (PAW, Γ point, dipole correction) then relaxed it for up to 12 steps, towards 0.12 eV/Å. Atoms tagged 0 stayed where the potentials put them, and those tagged 2 moved as one body. A threshold shift is the vacuum step of a blank, which is the same stack with a layer of HfO₂, less this stack's. The learned potential is poor for open 4f shells, so it melted Lu in place of Yb, and only the DFT relaxation tells the two apart. There Yb is trivalent, with its 4f electrons held in the core, so their levels are left out of the gap. Our DFT code has no PAW file of Eu, Gd or Yb with 4f in the core, so VASP calculated these cells. The undoped ones are our DFT code's. The blank's layer has as many cations as this one. What HSE06 adds to the blank is taken from a blank with eight. No cell was tested for whether bonds still join the silica to the hafnia.", "check_against_measurements": "At this dose the method failed its check. With La, Al and Y, mean shifts from the blank were 0.165 V off, where predicting no shift gives 0.166, though the three came out in the measured order. From the stack with no layer, which wasn't the check's zero, they were 0.05 V off. The measured values were interpolated or scaled from other doses, and the other elements and quantities are unchecked at this one. No measured shift was compared for Yb. No measured shift was compared for Zr.", "limits": "There is no silicon channel, gate metal or fixed charge, and the layer was put at the interface by hand. The potentials have no explicit long-range electrostatics. PET-MAD's energies favour large dipoles more than r²SCAN's do, so it probably exaggerates differences between layers. The slab's free faces can set its gap. The melt's height is fixed by an assumed volume for each oxide, which the added thickness mostly repeats.", "note": "This is one small glass. Its step scatters from glass to glass by 0.6 to 1.2 V, depending on the layer, so only the mean of many is a prediction. A state's shares are of its weight inside VASP's PAW spheres, and another division would give other shares.", "zero_of_the_shifts": "The blank only adds HfO₂ to HfO₂, which should shift nothing, yet its vacuum step lies 0.21 ± 0.05 V from that of the stack with no layer, for an unknown cause. So the zero of these shifts is unsure by about that much, and those from the blank were mostly more negative than the measured ones. This layer's mean shift is negative from the blank and positive from the stack with no layer, so the calculation doesn't show which way it moves a threshold.", "threshold_shift_of_all_cells_V": {"mean": -0.121, "standard_error": 0.069, "cells": 128, "mean_from_the_stack_with_no_layer": 0.092}, "r2SCAN": {"vacuum_step_hafnia_less_silica_eV": 0.377, "slab_gap_eV": 2.536, "highest_filled_state_shares": {"Si": 0.0, "O": 0.95, "Hf": 0.05, "Zr": 0.0, "Yb": 0.0}, "lowest_empty_state_shares": {"Si": 0.4, "O": 0.59, "Hf": 0.0, "Zr": 0.0, "Yb": 0.0}, "threshold_shift_V": -2.033, "largest_force_left_eV_per_angstrom": 0.074, "dopants": {"Yb": {"effective_coordination_number": 5.17, "oxygen_bond_angstrom": 2.221, "share_of_its_oxygens_on_Si": 0.3, "share_of_its_oxygens_on_Hf": 0.8}, "Zr": {"effective_coordination_number": 4.93, "oxygen_bond_angstrom": 2.055, "share_of_its_oxygens_on_Si": 0.33, "share_of_its_oxygens_on_Hf": 0.56}}, "Si_O_Si_bridges": 44, "oxygens_on_one_Si": 7, "O_O_bonds": 0}, "structure_from_the_learned_potentials": {"cell_angstrom": [10.5, 10.5, 28.0], "elements": "Si O O Si O O Si O O O O O O O O O O O Si Si O Si O O O O Si Si O O Si O O Si Si O Si O Si Si O O O O Si Si O O O O O O O Si Si O O O Si Si Si O O Si O O O Si O O O Si O O O O Hf O O O O Hf O O O O Hf O O O O O O Hf O Hf O O Hf O O O O Hf Hf Hf Hf Hf O Hf Hf Hf Hf O Hf Hf Hf O Hf O O O O Hf O Hf O O O O O O O O O O Hf O O Hf O Hf O O O O O O Zr O O Yb O Zr Yb", "tags": "00100110100011011001000010011011101100100111100001101101110010010111010111121121111211222212122221221222112121112122112211122111221212221122211211111111111", "positions_angstrom": [[9.808, 4.388, 6.244], [6.827, 3.411, 8.038], [9.843, 6.709, 12.163], [0.954, 9.727, 6.691], [6.502, 7.398, 5.695], [4.928, 6.564, 10.038], [2.923, 4.516, 9.452], [2.878, 5.903, 8.6], [8.723, 7.563, 9.993], [0.759, 0.532, 5.706], [5.803, 4.938, 6.247], [9.678, 7.114, 7.699], [5.44, 5.585, 12.35], [4.323, 1.32, 11.784], [9.866, 4.404, 7.859], [3.189, 8.414, 9.458], [8.663, 1.845, 12.042], [4.779, 7.23, 7.532], [6.358, 0.833, 6.679], [8.399, 0.364, 11.327], [8.28, 4.0, 5.85], [10.03, 7.358, 6.136], [0.396, 3.266, 5.751], [7.738, 0.859, 7.578], [7.937, 4.423, 12.345], [0.888, 8.255, 6.01], [6.811, 3.658, 6.441], [10.166, 7.089, 10.676], [2.593, 9.891, 11.514], [4.859, 0.7, 7.395], [0.02, 4.341, 9.328], [3.179, 7.281, 11.839], [6.289, 1.717, 13.327], [3.263, 0.778, 7.83], [5.761, 3.322, 9.216], [3.3, 4.784, 11.002], [3.914, 7.117, 8.876], [10.159, 9.804, 7.713], [5.922, 1.549, 11.786], [6.037, 6.415, 6.891], [4.265, 3.652, 8.857], [9.911, 6.629, 14.935], [6.141, 2.837, 10.644], [1.546, 3.71, 9.265], [4.234, 6.07, 11.453], [0.844, 1.93, 6.556], [7.196, 6.24, 8.049], [6.655, 10.052, 5.698], [10.175, 5.834, 5.569], [1.802, 1.844, 11.866], [0.261, 5.823, 9.873], [2.39, 1.992, 7.119], [0.851, 8.195, 10.583], [2.9, 0.921, 11.106], [7.415, 8.677, 6.092], [8.744, 9.764, 12.432], [9.51, 3.583, 10.329], [3.122, 1.009, 9.463], [9.21, 0.554, 8.225], [8.287, 7.394, 8.467], [1.081, 2.379, 13.292], [6.299, 2.237, 5.835], [8.869, 8.301, 5.448], [2.41, 8.417, 10.917], [10.222, 1.77, 7.756], [0.186, 1.176, 13.962], [6.766, 0.387, 11.044], [6.851, 5.376, 13.198], [7.6, 8.695, 7.735], [9.076, 0.378, 9.832], [2.43, 9.941, 7.359], [9.134, 3.418, 11.918], [7.558, 2.458, 16.162], [8.124, 0.26, 16.981], [6.242, 5.857, 18.928], [6.265, 9.02, 22.541], [6.315, 4.078, 16.373], [2.562, 7.76, 18.471], [2.766, 9.023, 22.542], [6.091, 2.894, 18.291], [10.105, 7.601, 17.971], [9.601, 9.362, 17.263], [2.823, 5.476, 14.38], [4.511, 6.617, 20.538], [2.543, 2.617, 17.83], [4.77, 8.259, 17.34], [4.509, 2.62, 22.114], [9.763, 6.581, 22.499], [1.013, 9.342, 20.729], [2.763, 3.768, 22.552], [7.797, 5.253, 16.891], [6.26, 1.327, 22.485], [2.152, 2.85, 14.405], [2.763, 10.457, 21.009], [1.005, 1.372, 20.529], [6.265, 10.458, 21.012], [4.509, 1.367, 20.529], [9.45, 9.502, 15.181], [9.764, 10.462, 21.015], [9.765, 9.025, 22.547], [9.815, 5.318, 18.958], [4.514, 9.34, 20.723], [8.013, 1.371, 20.533], [4.515, 7.874, 22.119], [0.908, 1.482, 18.402], [7.888, 1.835, 18.226], [1.01, 2.62, 22.119], [2.934, 4.166, 15.835], [6.258, 3.768, 22.542], [1.061, 6.251, 18.399], [8.188, 6.434, 18.334], [1.087, 9.99, 14.696], [8.016, 7.874, 22.12], [7.707, 8.277, 17.529], [6.261, 5.208, 21.018], [2.762, 5.209, 21.025], [4.378, 6.48, 18.382], [4.54, 2.787, 16.031], [1.014, 7.876, 22.124], [9.761, 1.329, 22.49], [4.504, 5.236, 16.802], [2.753, 0.187, 18.881], [2.969, 10.405, 14.659], [9.763, 5.211, 21.026], [8.016, 6.62, 20.537], [2.924, 9.326, 17.311], [0.953, 0.033, 16.856], [6.26, 0.294, 18.802], [8.014, 4.094, 20.732], [8.017, 9.342, 20.727], [2.812, 5.285, 18.972], [2.763, 6.581, 22.495], [4.434, 0.313, 16.927], [2.759, 1.326, 22.48], [1.012, 4.095, 20.737], [6.266, 6.578, 22.49], [6.273, 9.644, 17.105], [9.88, 10.493, 18.919], [4.508, 4.091, 20.727], [8.011, 2.622, 22.119], [9.76, 3.771, 22.551], [4.355, 1.783, 18.302], [6.395, 4.545, 14.478], [1.009, 6.622, 20.541], [6.337, 10.243, 15.18], [9.762, 2.516, 18.185], [7.418, 6.851, 13.482], [0.852, 8.397, 13.543], [1.346, 6.749, 14.786], [10.492, 3.53, 12.818], [1.782, 8.309, 15.977], [4.653, 1.082, 14.774], [1.468, 5.42, 16.594], [9.125, 7.889, 13.625], [8.099, 0.889, 14.736]]}, "structure_after_r2SCAN": {"cell_angstrom": [10.5, 10.5, 28.0], "elements": "Si O O Si O O Si O O O O O O O O O O O Si Si O Si O O O O Si Si O O Si O O Si Si O Si O Si Si O O O O Si Si O O O O O O O Si Si O O O Si Si Si O O Si O O O Si O O O Si O O O O Hf O O O O Hf O O O O Hf O O O O O O Hf O Hf O O Hf O O O O Hf Hf Hf Hf Hf O Hf Hf Hf Hf O Hf Hf Hf O Hf O O O O Hf O Hf O O O O O O O O O O Hf O O Hf O Hf O O O O O O Zr O O Yb O Zr Yb", "tags": "00100110100011011001000010011011101100100111100001101101110010010111010111121121111211222212122221221222112121112122112211122111221212221122211211111111111", "positions_angstrom": [[9.808, 4.388, 6.244], [6.827, 3.411, 8.038], [9.888, 6.646, 12.112], [0.954, 9.727, 6.691], [6.502, 7.398, 5.695], [4.916, 6.542, 10.028], [2.923, 4.515, 9.446], [2.878, 5.903, 8.6], [8.734, 7.552, 9.985], [0.759, 0.532, 5.706], [5.803, 4.938, 6.247], [9.678, 7.114, 7.699], [5.488, 5.605, 12.287], [4.368, 1.288, 11.744], [9.866, 4.404, 7.859], [3.204, 8.424, 9.449], [8.718, 1.856, 12.031], [4.779, 7.23, 7.532], [6.358, 0.833, 6.679], [8.422, 0.391, 11.296], [8.28, 4.0, 5.85], [10.03, 7.358, 6.136], [0.396, 3.266, 5.751], [7.738, 0.859, 7.578], [7.981, 4.44, 12.287], [0.888, 8.255, 6.01], [6.811, 3.658, 6.441], [10.19, 7.073, 10.637], [2.558, 9.918, 11.466], [4.859, 0.7, 7.395], [0.043, 4.33, 9.313], [3.166, 7.288, 11.809], [6.36, 1.801, 13.234], [3.263, 0.778, 7.83], [5.765, 3.37, 9.213], [3.293, 4.779, 10.997], [3.914, 7.117, 8.876], [10.159, 9.804, 7.713], [5.955, 1.588, 11.72], [6.037, 6.415, 6.891], [4.265, 3.652, 8.857], [10.038, 6.675, 14.83], [6.151, 2.885, 10.632], [1.56, 3.697, 9.226], [4.228, 6.064, 11.464], [0.844, 1.93, 6.556], [7.196, 6.24, 8.049], [6.655, 10.052, 5.698], [10.175, 5.834, 5.569], [1.853, 1.92, 11.746], [0.288, 5.82, 9.822], [2.39, 1.992, 7.119], [0.849, 8.196, 10.498], [2.931, 0.93, 11.07], [7.415, 8.677, 6.092], [8.743, 9.772, 12.375], [9.542, 3.57, 10.309], [3.158, 1.018, 9.442], [9.21, 0.554, 8.225], [8.287, 7.394, 8.467], [1.166, 2.408, 13.197], [6.299, 2.237, 5.835], [8.869, 8.301, 5.448], [2.391, 8.43, 10.897], [10.222, 1.77, 7.756], [0.29, 1.176, 13.812], [6.801, 0.436, 10.97], [6.88, 5.368, 13.151], [7.6, 8.695, 7.735], [9.115, 0.395, 9.82], [2.43, 9.941, 7.359], [9.182, 3.436, 11.9], [7.644, 2.485, 15.962], [8.217, 0.265, 16.699], [6.363, 5.828, 18.571], [6.382, 9.056, 22.207], [6.44, 4.121, 16.292], [2.676, 7.785, 18.172], [2.884, 9.059, 22.209], [6.235, 2.897, 18.099], [10.224, 7.632, 17.699], [9.683, 9.376, 17.02], [2.968, 5.443, 14.112], [4.629, 6.653, 20.205], [2.63, 2.646, 17.56], [4.89, 8.272, 17.069], [4.627, 2.655, 21.781], [9.88, 6.617, 22.166], [1.131, 9.378, 20.396], [2.881, 3.804, 22.219], [7.97, 5.292, 16.571], [6.378, 1.362, 22.152], [2.282, 2.849, 14.268], [2.881, 10.493, 20.676], [1.123, 1.407, 20.196], [6.383, 10.494, 20.679], [4.627, 1.403, 20.195], [9.576, 9.504, 14.97], [9.882, 10.497, 20.682], [9.882, 9.061, 22.214], [9.94, 5.344, 18.634], [4.632, 9.376, 20.39], [8.131, 1.406, 20.2], [4.632, 7.909, 21.786], [1.031, 1.494, 18.096], [8.025, 1.816, 17.978], [1.128, 2.655, 21.786], [3.074, 4.2, 15.643], [6.376, 3.804, 22.209], [1.172, 6.285, 18.102], [8.324, 6.459, 18.025], [1.195, 9.967, 14.471], [8.134, 7.91, 21.786], [7.827, 8.288, 17.226], [6.379, 5.244, 20.685], [2.879, 5.245, 20.691], [4.491, 6.521, 18.091], [4.652, 2.78, 15.948], [1.131, 7.911, 21.791], [9.879, 1.365, 22.156], [4.623, 5.282, 16.525], [2.872, 0.222, 18.565], [3.049, 10.446, 14.38], [9.881, 5.247, 20.692], [8.134, 6.655, 20.204], [3.046, 9.334, 17.033], [1.082, -0.023, 16.593], [6.368, 0.292, 18.499], [8.132, 4.129, 20.399], [8.135, 9.378, 20.394], [2.926, 5.325, 18.649], [2.881, 6.616, 22.162], [4.545, 0.295, 16.646], [2.877, 1.362, 22.147], [1.13, 4.131, 20.404], [6.384, 6.614, 22.156], [6.381, 9.645, 16.82], [9.961, 10.544, 18.617], [4.626, 4.126, 20.394], [8.129, 2.658, 21.786], [9.878, 3.806, 22.218], [4.472, 1.808, 17.989], [6.386, 4.493, 14.372], [1.127, 6.658, 20.208], [6.432, 10.253, 14.915], [9.891, 2.509, 17.841], [7.458, 6.836, 13.453], [0.912, 8.394, 13.301], [1.48, 6.733, 14.498], [10.554, 3.562, 12.776], [1.994, 8.293, 15.645], [4.722, 1.123, 14.598], [1.606, 5.456, 16.299], [9.17, 7.881, 13.561], [8.183, 0.923, 14.544]]}, "run_times": ["melt and quench of 2 cells with the learned potential PET-MAD, 64 runs (155 atoms): 2,494 to 3,785 s each on 4 vCPUs (AMD EPYC, Intel Xeon).", "r²SCAN relaxation in VASP, 128 runs (155 atoms): 905 to 5,719 s each on 16 vCPUs (AMD EPYC, Intel Xeon).", "HSE06 single point in VASP, 4 runs (155 atoms): 1,157 to 1,692 s each on 16 vCPUs (AMD EPYC, Intel Xeon)."]}